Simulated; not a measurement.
{"formula": "Y2ScZnO", "space_group": "P4/mmm", "property": "electric field gradients and quadrupole couplings", "method": {"name": "r²SCAN", "program": "dft", "known_error": "In our tests on 74 crystals, 83 quadrupole couplings of various elements lay typically 10% from the measured ones, and within 25% four times in five, though small ones can be far off."}, "notes": ["The gradients are for atoms at rest. Vzz is the tensor's principal value of largest size. A coupling is the size of eQVzz/h, for the isotope's tabulated quadrupole moment Q (Stone, IAEA, INDC(NDS)-0833, 2021)."], "caution": "Some of these results are doubtful; see the notes after them.", "values": {"sites": {"Y": {"Vzz_1e21_V_per_m2": -1.55, "asymmetry": 0.42}, "Sc": {"Vzz_1e21_V_per_m2": -3.82, "asymmetry": 0.0, "Vzz_axis": "along c (towards a neighbouring O)", "isotope": "45Sc", "quadrupole_coupling_size_MHz": 20.3, "highest_NQR_line_MHz": 4.35}, "Zn": {"Vzz_1e21_V_per_m2": -1.86, "asymmetry": 0.0, "isotope": "67Zn", "quadrupole_coupling_size_MHz": 5.48, "highest_NQR_line_MHz": 1.64}, "O": {"Vzz_1e21_V_per_m2": 0.31, "asymmetry": 0.0, "isotope": "17O", "quadrupole_coupling_size_MHz": 0.191, "highest_NQR_line_MHz": 0.057}}}, "structure": {"cell": {"a": 4.707, "c": 4.386}, "sites": [["Y", "2e", 0, 0.5, 0.5], ["Sc", "1a", 0, 0, 0], ["Zn", "1c", 0.5, 0.5, 0], ["O", "1b", 0, 0, 0.5]], "relaxed_in": "r²SCAN", "starting_structure": "a calculated one from the Alexandria database"}, "ground_state": {"method": "r²SCAN", "program": "dft", "energy_above_hull_meV_per_atom": 56, "magnetic_order": "none"}, "notes_on_the_results": {"notes": ["At Y, Zn and O, a coarser mesh of k-points may change the gradient by up to a quarter, or by 0.04 × 10²¹ V/m² where it is small."]}, "run_times": {"this_property": ["r²SCAN single point with electric field gradients, 2 runs (5 atoms): 17 s (1,936 k-points) and 29 s (4,056 k-points) on 4 vCPUs (AMD EPYC)."]}}